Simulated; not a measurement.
{"formula": "Sr4Ga3Sn", "space_group": "Pmm2", "property": "Bader charges", "method": {"name": "r²SCAN, with Bader's analysis of the density", "program": "our DFT code", "known_error": "In our tests on over 100 crystals, our DFT code's and VASP's mean charges of an element differed by 0.01 e in the median, and by about 0.3 e at most, in perchlorates, where our DFT code's match a calculation with all the electrons."}, "notes": ["Sites are numbered by element in the order of the structure's list, and are given only where an element's atoms differ by 0.05 e or more.", "A Bader charge is not an oxidation state: in a salt it's usually smaller, and in an alloy it also counts how the atoms share the space.", "Our own script averages the atoms' charges, and gives any maximum of the density on a bond between two like atoms of a non-metal or metalloid to those atoms.", "Electrons between the atoms, as in an electride, count as an atom's unless the density has a maximum there.", "The values leave out spin–orbit coupling."], "caution": "The crystal's structure or ground state is in some doubt; see the notes after the results.", "structure": {"cell": {"a": 4.456, "b": 4.86, "c": 11.884}, "sites": [["Sr", "1a", 0, 0, 0], ["Sr", "1b", 0, 0.5, 0.4971], ["Sr", "1c", 0.5, 0, 0.7137], ["Sr", "1d", 0.5, 0.5, 0.2215], ["Ga", "1a", 0, 0, 0.3023], ["Ga", "1b", 0, 0.5, 0.7836], ["Ga", "1c", 0.5, 0, 0.4147], ["Sn", "1d", 0.5, 0.5, 0.9262]], "relaxed_in": "r²SCAN", "starting_structure": "a calculated one from the Alexandria database"}, "values": {"mean_charges_e": {"Sr": 1.31, "Ga": -1.25, "Sn": -1.51}, "charges_of_unlike_sites_e": {"Ga1": -1.27, "Ga2": -1.19, "Ga3": -1.28}, "mean_basin_volumes_Å3": {"Sr": 23.3, "Ga": 39.3, "Sn": 46.5}}, "ground_state": {"method": "r²SCAN", "program": "our DFT code", "energy_above_hull_meV_per_atom": 60, "magnetic_order": "ferromagnetic", "kind_of_order_is_decided_in_this_method": false}, "notes_on_the_results": {"notes": ["The remaining notes are on the crystal's structure and ground state.", "The magnetic order is undecided, since no order with opposed spins was tried. DFT often gives a metal weak moments that the real one lacks, so this one's may not be real."]}, "run_times": {"this_property": ["Our DFT code, r²SCAN single point with Bader charges (8 atoms, 336 k-points, spin-polarised): 44 s on 16 vCPUs (AMD EPYC)."]}}